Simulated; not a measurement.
{"formula": "PdTl2", "space_group": "I4/mcm", "property": "electric field gradients and quadrupole couplings", "method": {"name": "r²SCAN", "program": "our DFT code", "known_error": "In our tests on 74 crystals, 83 quadrupole couplings of various elements lay typically 10% from the measured ones, and within 25% four times in five, though small ones can be far off."}, "notes": ["The gradients are for atoms at rest. Vzz is the tensor's principal value of largest size. A coupling is the size of eQVzz/h, for the isotope's tabulated quadrupole moment Q (Stone, IAEA, INDC(NDS)-0833, 2021).", "Spin–orbit coupling is left out, which can move the gradients at and beside Tl. In our tests it moved some heavy elements' by next to nothing, and Bi's in Bi₂Se₃ by over half.", "The gradient at Pd is what is left of large parts that cancel. In our repeats of gradients over 0.3 × 10²¹ V/m² that passed our other checks, our DFT code's and VASP's sizes differed by over a quarter at 3 of 36 sites of Pd and 12 of 55 of Pt.", "We haven't compared a gradient at Tl with measurement, so the known error doesn't cover it."], "caution": "Some of these results are doubtful; see the notes after them.", "structure": {"cell": {"a": 6.791, "c": 5.865}, "sites": [["Pd", "4a", 0, 0, 0.25], ["Tl", "8h", 0.1671, 0.6671, 0]], "relaxed_in": "r²SCAN", "starting_structure": "a measured one from the Crystallography Open Database"}, "values": {"sites": {"Pd": {"Vzz_1e21_V_per_m2": -4.57, "asymmetry": 0.0, "Vzz_axis": "along c (towards a neighbouring Pd)", "isotope": "105Pd", "quadrupole_coupling_size_MHz": 72.9, "highest_NQR_line_MHz": 21.9}, "Tl": {"Vzz_1e21_V_per_m2": -28.7, "asymmetry": 0.71}}}, "ground_state": {"method": "r²SCAN", "program": "our DFT code", "energy_above_hull_meV_per_atom": 5, "magnetic_order": "none"}, "notes_on_the_results": {"notes": ["By Löwdin's projections, Pd's d orbitals hold 9.40 electrons, and dxy + dx²−y² − (dxz + dyz)/2 − dz² is −0.01, with z along the axis of Vzz. These counts move charge from anions to cations, so they compare only between sites with like neighbours, and to about 0.03 electron. A positive imbalance makes Vzz more positive, but uneven p orbitals, which aren't counted, often outweigh it.", "At Tl, a coarser mesh of k-points may change the gradient by up to a quarter, or by 0.04 × 10²¹ V/m² where it is small.", "The remaining notes are on the crystal's structure and ground state.", "Learned potentials relaxed some other structures of this formula and put them higher, and DFT didn't calculate them, so one may still be lower."]}, "run_times": {"this_property": ["Our DFT code, r²SCAN single point with electric field gradients (6 atoms, 2,916 k-points): 9 s on 16 vCPUs (AMD EPYC).", "Our DFT code, r²SCAN single point with electric field gradients (6 atoms, 1,372 k-points): 12 s on 4 vCPUs (AMD EPYC).", "Our DFT code, r²SCAN single point (6 atoms, 9×9×9 k-mesh): 14 s on 4 vCPUs (AMD EPYC).", "Together these used 4.1 vCPU-minutes."]}}